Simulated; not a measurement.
{"formula": "Ag2Mn3V3O12", "space_group": "C2/c", "property": "electric field gradients and quadrupole couplings", "method": {"name": "r²SCAN+U (U = 1.7 eV on Mn and 1 eV on V)", "program": "dft", "known_error": "In our tests on 74 crystals, none a known magnet or with a U, 83 quadrupole couplings lay typically 10% from the measured ones, but small ones can be far off, and in four salts with nearly degenerate d orbitals Fe's Mössbauer splittings were mostly 1.6 to 3 times too large."}, "notes": ["The gradients are for atoms at rest. Vzz is the tensor's principal value of largest size. A coupling is the size of eQVzz/h, for the isotope's tabulated quadrupole moment Q (Stone, IAEA, INDC(NDS)-0833, 2021). A site's number counts its element's sites in the structure's order.", "The remaining notes are on the crystal's structure and ground state.", "In our tests on oxides of divalent Mn or Ni, the gap in r²SCAN with a U was mostly too narrow, by up to 1.8 eV.", "r²SCAN+U can choose the wrong magnetic order, or give one to a crystal that really has none."], "caution": "Some of these results are doubtful; see the notes after them.", "values": {"sites": {"Ag1": {"Vzz_1e21_V_per_m2": 8.59, "asymmetry": 0.2}, "Ag2": {"Vzz_1e21_V_per_m2": 12.6, "asymmetry": 0.09}, "Mn1": {"Vzz_1e21_V_per_m2": 2.28, "asymmetry": 0.71, "isotope": "55Mn", "quadrupole_coupling_size_MHz": 18.2, "highest_NQR_line_MHz": 5.04}, "Mn2": {"Vzz_1e21_V_per_m2": 3.69, "asymmetry": 0.94, "isotope": "55Mn", "quadrupole_coupling_size_MHz": 29.5, "highest_NQR_line_MHz": 7.87}, "V1": {"Vzz_1e21_V_per_m2": -3.56, "asymmetry": 0.42, "isotope": "51V", "quadrupole_coupling_size_MHz": 4.48, "highest_NQR_line_MHz": 0.942}, "V2": {"Vzz_1e21_V_per_m2": 2.23, "asymmetry": 0.67, "isotope": "51V", "quadrupole_coupling_size_MHz": 2.81, "highest_NQR_line_MHz": 0.573}, "O1": {"Vzz_1e21_V_per_m2": 4.1, "asymmetry": 0.55, "isotope": "17O", "quadrupole_coupling_size_MHz": 2.54, "highest_NQR_line_MHz": 0.724}, "O2": {"Vzz_1e21_V_per_m2": 5.06, "asymmetry": 0.72, "isotope": "17O", "quadrupole_coupling_size_MHz": 3.13, "highest_NQR_line_MHz": 0.867}, "O3": {"Vzz_1e21_V_per_m2": 1.32, "asymmetry": 0.75, "isotope": "17O", "quadrupole_coupling_size_MHz": 0.819, "highest_NQR_line_MHz": 0.226}, "O4": {"Vzz_1e21_V_per_m2": 1.44, "asymmetry": 0.99, "isotope": "17O", "quadrupole_coupling_size_MHz": 0.89, "highest_NQR_line_MHz": 0.236}, "O5": {"Vzz_1e21_V_per_m2": -4.25, "asymmetry": 0.48, "isotope": "17O", "quadrupole_coupling_size_MHz": 2.63, "highest_NQR_line_MHz": 0.758}, "O6": {"Vzz_1e21_V_per_m2": -4.24, "asymmetry": 0.94, "isotope": "17O", "quadrupole_coupling_size_MHz": 2.62, "highest_NQR_line_MHz": 0.7}}}, "structure": {"cell": {"a": 11.863, "b": 13.162, "c": 6.831, "beta": 111.93}, "sites": [["Ag", "4a", 0, 0, 0], ["Ag", "4e", 0, 0.4967, 0.25], ["Mn", "4e", 0, 0.7703, 0.25], ["Mn", "8f", 0.209, 0.3394, 0.6197], ["V", "4e", 0, 0.2066, 0.25], ["V", "8f", 0.2279, 0.3883, 0.1209], ["O", "8f", 0.0411, 0.2781, 0.4817], ["O", "8f", 0.1146, 0.1271, 0.2525], ["O", "8f", 0.1216, 0.099, 0.8233], ["O", "8f", 0.1575, 0.4951, 0.6019], ["O", "8f", 0.1613, 0.3262, 0.8806], ["O", "8f", 0.2154, 0.3183, 0.3272]], "relaxed_in": "r²SCAN+U (U = 1.7 eV on Mn and 1 eV on V)", "starting_structure": "a calculated one from the Materials Project"}, "ground_state": {"method": "r²SCAN+U", "program": "dft", "energy_above_hull_meV_per_atom": 2, "magnetic_order": "ferromagnetic"}, "notes_on_the_results": {"notes": ["By Löwdin's projections, V1's d orbitals hold 3.25 electrons, and dxy + dx²−y² − (dxz + dyz)/2 − dz² is −0.08, with z along the axis of Vzz; V2's d orbitals hold 3.24 electrons, and dxy + dx²−y² − (dxz + dyz)/2 − dz² is +0.04, with z along the axis of Vzz. These counts move charge from anions to cations, so they compare only between sites with like neighbours, and to about 0.03 electron. A positive imbalance makes Vzz more positive, but uneven p orbitals, which aren't counted, often outweigh it.", "The gradients are those of the magnetic state, whose order, uneven filling of the orbitals or slight distortion can give a site a gradient or an asymmetry that the structure's symmetry forbids. Where it makes a site's atoms differ, the largest is given. Vzz runs from −3.56 to +1.87 at V1, from −1.96 to +2.23 at V2, from +11.3 to +12.6 at Ag2, from +1.38 to +2.28 at Mn1, from −2.11 to +3.69 at Mn2, from +2.16 to +4.10 at O1, from −3.36 to +5.06 at O2, from +1.11 to +1.32 at O3, from +1.27 to +1.44 at O4, from −4.25 to −3.07 at O5 and from −4.24 to −3.64 at O6. An NQR line leaves out the hyperfine field of that order, which would split it.", "Where the asymmetry is near 1, Vzz's sign and axis say little.", "The remaining notes are on the crystal's structure and ground state.", "A distortion to a lower symmetry shifts atoms by up to 0.08 Å, which is averaged out in the structure that is given.", "The electrons with a U may settle in several states, and this is the lowest that a search found in this cell."]}, "run_times": {"this_property": ["r²SCAN+U single point with electric field gradients (40 atoms, 96 k-points, spin-polarised): 3.1 min on 16 vCPUs (AMD EPYC).", "r²SCAN+U single point (40 atoms, 96 k-points, spin-polarised): 3.7 min on 16 vCPUs (AMD EPYC).", "Together these used 1.8 vCPU-hours."]}}